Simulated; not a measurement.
{"formula": "La3Rh7Au2", "space_group": "R-3m", "property": "plasma frequency and Fermi velocity", "method": {"name": "r²SCAN", "program": "The DFT code and BoltzTraP2 26.3.1", "known_error": "In our tests on 28 metals, its plasma frequencies missed the measured ones by 13% in the median and were mostly too high, most of all in the magnets Fe and FeSn, at 1.7 and 2.6 times the measured."}, "notes": ["BoltzTraP2 interpolated the bands from 290 irreducible k-points. The sums over the Fermi surface are at 300 K, without spin–orbit coupling. The plasma frequency is Drude's, unscreened. All electrons are taken to have one mean free path λ, which isn't calculated. Correlations that make electrons heavier are left out."], "values": {"plasma_frequency_eV": 2.88, "rms_fermi_velocity_1e5_m_per_s": 3.11, "resistivity_times_mean_free_path_1e-16_ohm_m2": 19.8, "lowest_plasma_frequency_eV": 2.03, "highest_plasma_frequency_eV": 3.22, "resistivity_times_mean_free_path_along_best_axis_1e-16_ohm_m2": 16.0, "resistivity_times_mean_free_path_along_worst_axis_1e-16_ohm_m2": 38.3}, "structure": {"cell": {"a": 5.406, "c": 26.581}, "sites": [["La", "3a", 0, 0, 0], ["La", "6c", 0, 0, 0.1389], ["Rh", "3b", 0, 0, 0.5], ["Rh", "18h", 0.1652, 0.8348, 0.2478], ["Au", "6c", 0, 0, 0.3336]], "relaxed_in": "r²SCAN", "starting_structure": "a calculated one from the Alexandria database"}, "ground_state": {"method": "r²SCAN", "program": "dft", "energy_above_hull_meV_per_atom": 0, "magnetic_order": "none"}, "notes_on_the_results": {"notes": ["The plasma frequency is 3.22 eV in the ab plane and 2.03 along c, with a root mean square of 2.88. On their own k-mesh, these sums have 0.61 states per eV and atom at the Fermi level.", "The resistivity times λ is 16.0 × 10⁻¹⁶ Ω m² in the ab plane and 38.3 along c, with a harmonic mean of 19.8."]}, "run_times": {"this_property": ["r²SCAN single point with band energies (12 atoms, 242 k-points, bands at 48 k-points): 27 s on 4 vCPUs (AMD EPYC).", "r²SCAN single point with band energies, 4 runs (12 atoms, 242 k-points): from 13 s (bands at 98 k-points) to 36 s (bands at 320 k-points) on 16 vCPUs (AMD EPYC), summing to 1.8 min.", "BoltzTraP2, band interpolation and Boltzmann transport, 3 runs (12 atoms, 8 bands): from 4 s (98 irreducible k-points) to 5 s (48 irreducible k-points) on 4 vCPUs (AMD EPYC), summing to 13 s.", "Together these used 31 vCPU-minutes."]}}